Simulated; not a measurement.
{"formula": "La3FeO7", "space_group": "Cmcm", "property": "band gap", "method": {"name": "HSE06, without phonons or spin–orbit coupling", "program": "dft", "known_error": "In our tests on 44 magnetic insulators of 3d metals, HSE06 missed the measured gap, mostly an edge of absorption, by 0.7 eV on average, and was usually too wide."}, "notes": ["Those differ slightly, which adds to the error of any difference between the runs, and can by itself fail a check.", "The least direct gap is taken within one spin.", "HSE06 can hold up moments and open a false gap in a compound that is really a metal, as many with one d electron or a mixed valence are.", "Coordinates of k are in the reciprocal axes of the conventional cell.", "The remaining notes are on the crystal's structure and ground state.", "r²SCAN+U can choose the wrong magnetic order, or give one to a crystal that really has none."], "caution": "The crystal's structure or ground state is in some doubt; see the notes after the results.", "values": {"band_gap_eV": 0.27, "gap_type": "between opposite spins", "valence_top_at": "zone-boundary point k = (1, 0, 0)", "conduction_bottom_at": "Γ", "least_direct_gap_eV": 0.49, "least_direct_gap_at": "zone-boundary point k = (1, 0, 0)", "sizes_of_the_largest_moments_within_atomic_spheres_μB": {"Fe": 2.86, "O": 0.18}}, "structure": {"cell": {"a": 11.216, "b": 7.284, "c": 7.57}, "sites": [["La", "4a", 0, 0, 0], ["La", "8g", 0.2144, 0.3305, 0.25], ["Fe", "4b", 0, 0.5, 0], ["O", "4c", 0, 0.4233, 0.25], ["O", "8g", 0.1303, 0.0363, 0.25], ["O", "16h", 0.1192, 0.3244, 0.5403]], "relaxed_in": "r²SCAN+U (U = 2.5 eV on Fe)", "starting_structure": "a guess, made by putting other elements into another crystal's structure, and relaxing or resizing it with learned potentials"}, "ground_state": {"method": "r²SCAN+U", "program": "dft", "energy_above_hull_meV_per_atom": 99, "band_gap_eV": 0.0, "magnetic_order": "ferromagnetic", "kind_of_order_is_decided_in_this_method": false}, "notes_on_the_results": {"notes": ["The valence top is in the minority spin, and the conduction bottom in the other.", "The remaining notes are on the crystal's structure and ground state.", "The magnetic order is undecided, since the lowest states are too close to rank with confidence.", "The crystal comes out as a metal with its U, which suits insulators: a U favours moments, and an order of charges or orbitals that would open a gap can be missed."]}, "run_times": {"this_property": ["HSE06 single point with band energies, 2 runs (22 atoms, 48 k-points, spin-polarised): 97 s (bands at 8 k-points) and 1.7 min (bands at 4 k-points) on 16 vCPUs (AMD EPYC).", "PBEsol+U single point, 6 runs (22 atoms, 8 k-points, spin-polarised): 17 to 25 s each on 4 vCPUs (AMD EPYC), summing to 2.2 min.", "PBEsol+U search for the lowest filling of the orbitals (22 atoms, 8 k-points, spin-polarised, light settings): 28 s on 4 vCPUs (AMD EPYC).", "HSE06 single point with band energies (22 atoms, 48 k-points, bands at 8 k-points, spin-polarised): 10 min on 16 vCPUs (AMD EPYC).", "Together these used 3.8 vCPU-hours."]}}